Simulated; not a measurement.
{"material": "amorphous Al₀.₅P₀.₅O₁.₄₅N₀.₃₆ on InGaAs₂", "family": "amorphous insulators on silicon, germanium and other cubic channels", "design": {"channel": "InGaAs2", "host": "P", "guest": "Al", "share": 0.5, "nitrogen": 0.2}, "what": "one periodic stack of amorphous Al₀.₅P₀.₅O₁.₄₅N₀.₃₆ and InGaAs₂(001), with two interfaces", "formula": "Al30Ga24In24As40N24O96P30", "method": "A stack is periodic, with two abrupt interfaces on InGaAs₂(001), and has no native oxide, interlayer, hydrogen or fixed charge. Both of the channel's faces end in Ga and In. The insulator has just enough extra anions to take the electrons of the faces' cut bonds. The channel is an unstrained, ordered cell of eight atoms, and not a random alloy. The insulator was melted and quenched between the faces by the learned potential PET-MAD, with every mass set to 25 u, under restraints that keep the channel whole, its back bonds free of anions, the anions apart and the film unpolarised. Then r²SCAN relaxed it for up to about eight steps at one k-point, with the channel's inner planes held, and lined up the two sides by the potentials at their atoms. The insulator's edges are medians over 6 cells of the glass alone, which PET-MAD quenched and r²SCAN relaxed. They are from PBE0 with 1/ε∞ of exact exchange, in one snapshot of PET-MAD's zero-point and 300 K vibrations. The channel's edges are HSE06's at r²SCAN's lattice, with the valence edge raised as spin–orbit coupling raises r²SCAN's. The code is our DFT code, but for the channel's lattice and spin–orbit shift and the glass's ε∞, which are VASP's.", "check_against_measurements": {"summary": "This method failed its check, against internal photoemission from one group on 12 channels and photoemission from seven groups on silicon. Between channels, a change in the insulator's conduction edge over the channel's valence edge was 0.68 eV off (root mean square), where 0.5 was allowed and predicting no change gives 0.70. A change of insulator was 0.69 eV off for electrons, against 0.64, and 0.87 for holes, against 0.92. Without silica, both were about twice as far off as predicting no change. Against internal photoemission, the conduction edges of insulators other than silica lay 0.5 eV too low on silicon, on average, and 0.5 eV too high on germanium. Barriers for holes were 0.7 eV too high on average, and Al₂O₃'s and HfO₂'s on silicon 0.9 to 2.3 eV too high. Nine of the alloy channels weren't compared, SiGe among them. The channel's gap, which the barrier for electrons subtracts, is unchecked, as are the density, the permittivity and the bonds.", "properties": {}}, "caveats": ["The potential feels no long-range field, and it sets where the ions near the interface end up, and so the interface's dipole. Melting eight pairs again in r²SCAN moved their mean barriers by up to 0.7 eV, and the standard errors leave that out.", "A stack has a gap if r²SCAN gives it over 0.3 eV at its one k-point. The others are averaged in, and the mean is unsound if they are the majority.", "By our own rule, a cell is partly crystallised if its cations' strongest Bragg peak is over half a perfect crystal's. Glassy ones have 0.15 to 0.4 of it, and some lie between.", "The hybrid's gaps of these glasses can miss those of real films by about 2 eV either way. Silica's is 9.9 eV against a measured 8.9 (Afanas'ev and Stesmans, 2000)."], "against_photoemission": "This very pair wasn't compared. In the check's Al₂O₃ on InGaAs₂, the insulator's conduction edge over the channel's valence edge is 0.27 eV below one group's measured value, and the barrier for holes is 1.33 eV above what follows from that group's gap of the insulator. Nitrogen moves the valence edge, and this design may miss by another amount.", "this_stack": {"electron_barrier_ev": 4.445, "hole_barrier_ev": 2.415, "r2scan_gap_at_one_k_point_ev": 0.035}, "mean_of_all_stacks": {"electron_barrier_ev": 4.229, "hole_barrier_ev": 2.625, "percent_with_a_gap": 60.0}, "partly_crystallised": false, "strongest_bragg_peak_of_the_cations": 0.146, "mean_atom_of_the_channel_faces": {"bonds_to_insulator_anions": 2.188, "bonds_to_insulator_cations": 0.125, "bonds_along_the_face": 0.0, "share_with_under_four_bonds": 0.0}, "largest_force_left_ev_angstrom": 0.129, "quench_ps": 13.8, "structure_from_learned_potential": {"lattice_angstrom": [[11.782, 0.0, 0.0], [0.0, 11.782, 0.0], [0.0, 0.0, 35.214]], "sites_fractional": [["Ga", 0.0206, 0.0121, 0.4176], ["In", 0.2971, 0.256, 0.4213], ["Ga", 0.0439, 0.5441, 0.4084], ["In", 0.3041, 0.8216, 0.4248], ["Ga", 0.5247, 0.9984, 0.4143], ["In", 0.7614, 0.2831, 0.4187], ["Ga", 0.5315, 0.5303, 0.4219], ["In", 0.746, 0.7284, 0.4248], ["As", 0.135, 0.3746, 0.3779], ["As", 0.4118, 0.1361, 0.3725], ["As", 0.1432, 0.8981, 0.3743], ["As", 0.3897, 0.6444, 0.3838], ["As", 0.619, 0.3909, 0.3755], ["As", 0.8885, 0.1365, 0.38], ["As", 0.6341, 0.8664, 0.3771], ["As", 0.8926, 0.6419, 0.3748], ["Ga", 0.0077, 0.2591, 0.3359], ["In", 0.268, 0.0206, 0.3319], ["Ga", 0.0136, 0.7668, 0.335], ["In", 0.2596, 0.5107, 0.3367], ["Ga", 0.513, 0.2642, 0.3324], ["In", 0.7572, 0.007, 0.336], ["Ga", 0.5038, 0.7513, 0.3363], ["In", 0.7591, 0.5097, 0.3344], ["As", 0.1151, 0.125, 0.2928], ["As", 0.385, 0.375, 0.2928], ["As", 0.1151, 0.625, 0.2928], ["As", 0.385, 0.875, 0.2928], ["As", 0.6151, 0.125, 0.2928], ["As", 0.885, 0.375, 0.2928], ["As", 0.6151, 0.625, 0.2928], ["As", 0.885, 0.875, 0.2928], ["Ga", 0.0, 0.0, 0.2509], ["In", 0.25, 0.25, 0.2509], ["Ga", 0.0, 0.5, 0.2509], ["In", 0.25, 0.75, 0.2509], ["Ga", 0.5, 0.0, 0.2509], ["In", 0.75, 0.25, 0.2509], ["Ga", 0.5, 0.5, 0.2509], ["In", 0.75, 0.75, 0.2509], ["As", 0.1151, 0.375, 0.2091], ["As", 0.385, 0.125, 0.2091], ["As", 0.1151, 0.875, 0.2091], ["As", 0.385, 0.625, 0.2091], ["As", 0.6151, 0.375, 0.2091], ["As", 0.885, 0.125, 0.2091], ["As", 0.6151, 0.875, 0.2091], ["As", 0.885, 0.625, 0.2091], ["Ga", 0.0, 0.25, 0.1673], ["In", 0.25, 0.0, 0.1673], ["Ga", 0.0, 0.75, 0.1673], ["In", 0.25, 0.5, 0.1673], ["Ga", 0.5, 0.25, 0.1673], ["In", 0.75, 0.0, 0.1673], ["Ga", 0.5, 0.75, 0.1673], ["In", 0.75, 0.5, 0.1673], ["As", 0.1151, 0.125, 0.1255], ["As", 0.385, 0.375, 0.1255], ["As", 0.1151, 0.625, 0.1255], ["As", 0.385, 0.875, 0.1255], ["As", 0.6151, 0.125, 0.1255], ["As", 0.885, 0.375, 0.1255], ["As", 0.6151, 0.625, 0.1255], ["As", 0.885, 0.875, 0.1255], ["Ga", 0.0008, 0.996, 0.0841], ["In", 0.2606, 0.2411, 0.0857], ["Ga", 0.0013, 0.5015, 0.0857], ["In", 0.2549, 0.7505, 0.0802], ["Ga", 0.5024, 0.9926, 0.0846], ["In", 0.7503, 0.2516, 0.0827], ["Ga", 0.5052, 0.4964, 0.0836], ["In", 0.756, 0.7474, 0.0834], ["As", 0.1268, 0.3776, 0.0501], ["As", 0.3986, 0.1224, 0.0442], ["As", 0.1238, 0.8911, 0.0411], ["As", 0.4055, 0.6247, 0.0379], ["As", 0.6034, 0.3641, 0.0421], ["As", 0.8885, 0.1217, 0.0417], ["As", 0.6162, 0.8661, 0.0414], ["As", 0.8964, 0.6264, 0.0417], ["Ga", 0.0203, 0.253, 0.0083], ["In", 0.2432, 0.0534, 0.9978], ["Ga", 0.0245, 0.7506, 0.0011], ["In", 0.2589, 0.4926, 0.0056], ["Ga", 0.4838, 0.2215, 0.9857], ["In", 0.7203, 0.0231, 0.0043], ["Ga", 0.5463, 0.7256, 0.9914], ["In", 0.7344, 0.5086, 0.0108], ["O", 0.4915, 0.0265, 0.5759], ["O", 0.1069, 0.7786, 0.7887], ["P", 0.0183, 0.1137, 0.8203], ["O", 0.7615, 0.9959, 0.7676], ["Al", 0.3658, 0.3794, 0.8477], ["P", 0.8668, 0.3545, 0.9482], ["Al", 0.8909, 0.3474, 0.5475], ["N", 0.2481, 0.1129, 0.4588], ["P", 0.5446, 0.7846, 0.9075], ["O", 0.1865, 0.8293, 0.4699], ["O", 0.6813, 0.1276, 0.6015], ["P", 0.918, 0.463, 0.4742], ["O", 0.8327, 0.4327, 0.4439], ["P", 0.373, 0.0647, 0.4722], ["O", 0.1442, 0.6203, 0.9861], ["N", 0.1945, 0.201, 0.752], ["Al", 0.5029, 0.2032, 0.806], ["P", 0.2019, 0.9882, 0.9122], ["Al", 0.2243, 0.2425, 0.941], ["P", 0.6957, 0.1856, 0.9393], ["O", 0.0634, 0.8147, 0.5892], ["O", 0.9755, 0.1348, 0.7775], ["O", 0.638, 0.0585, 0.4472], ["O", 0.159, 0.0258, 0.6938], ["Al", 0.5149, 0.5523, 0.6085], ["P", 0.093, 0.4638, 0.5805], ["P", 0.9943, 0.7432, 0.8081], ["N", 0.3505, 0.3591, 0.5201], ["O", 0.6778, 0.3755, 0.6035], ["O", 0.2355, 0.3137, 0.832], ["N", 0.8141, 0.2322, 0.9539], ["Al", 0.7613, 0.2505, 0.61], ["Al", 0.7088, 0.5755, 0.9233], ["P", 0.6909, 0.1911, 0.8661], ["N", 0.7168, 0.0894, 0.9043], ["N", 0.4765, 0.7989, 0.6864], ["P", 0.0736, 0.7806, 0.4573], ["Al", 0.2121, 0.4606, 0.9128], ["O", 0.1755, 0.4596, 0.6136], ["O", 0.6259, 0.9589, 0.7028], ["O", 0.1189, 0.0615, 0.5206], ["P", 0.0362, 0.99, 0.6882], ["O", 0.4658, 0.3428, 0.8144], ["N", 0.948, 0.0024, 0.8287], ["N", 0.3716, 0.0504, 0.5175], ["N", 0.042, 0.88, 0.6578], ["O", 0.162, 0.436, 0.5423], ["O", 0.0917, 0.0245, 0.603], ["O", 0.9855, 0.775, 0.8497], ["O", 0.0397, 0.5767, 0.5727], ["O", 0.6728, 0.2547, 0.469], ["Al", 0.0371, 0.8069, 0.7446], ["Al", 0.2106, 0.6207, 0.7316], ["O", 0.832, 0.6806, 0.6249], ["N", 0.252, 0.6877, 0.9262], ["O", 0.8357, 0.5846, 0.8976], ["N", 0.3067, 0.9177, 0.8915], ["P", 0.4577, 0.349, 0.5522], ["O", 0.2658, 0.7495, 0.8447], ["O", 0.9521, 0.3715, 0.9813], ["O", 0.8257, 0.9026, 0.8887], ["O", 0.5173, 0.8887, 0.7647], ["P", 0.3578, 0.4586, 0.4799], ["P", 0.7103, 0.7243, 0.6264], ["O", 0.5453, 0.1007, 0.7711], ["Al", 0.957, 0.5115, 0.8889], ["P", 0.581, 0.874, 0.6735], ["O", 0.634, 0.6165, 0.4442], ["O", 0.7755, 0.4508, 0.9543], ["O", 0.098, 0.6889, 0.4272], ["O", 0.9962, 0.2173, 0.8462], ["O", 0.0692, 0.2307, 0.6383], ["O", 0.3322, 0.9736, 0.744], ["O", 0.8952, 0.9295, 0.6035], ["O", 0.2353, 0.7619, 0.6556], ["O", 0.0178, 0.7223, 0.4932], ["O", 0.774, 0.9793, 0.54], ["O", 0.3723, 0.1288, 0.8073], ["O", 0.4418, 0.22, 0.5637], ["O", 0.6085, 0.9036, 0.897], ["P", 0.3493, 0.8462, 0.8555], ["O", 0.6395, 0.7005, 0.905], ["O", 0.5824, 0.1519, 0.8457], ["P", 0.3706, 0.2106, 0.6557], ["Al", 0.6279, 0.9867, 0.7517], ["P", 0.1248, 0.6665, 0.9433], ["N", 0.6174, 0.1397, 0.9729], ["N", 0.6363, 0.2687, 0.9071], ["Al", 0.9661, 0.9118, 0.8698], ["Al", 0.3259, 0.8277, 0.9367], ["N", 0.5801, 0.367, 0.5363], ["O", 0.9892, 0.8742, 0.4449], ["P", 0.9683, 0.2091, 0.6655], ["O", 0.8586, 0.2573, 0.6469], ["Al", 0.3174, 0.6532, 0.8791], ["O", 0.7446, 0.9298, 0.953], ["Al", 0.4114, 0.8414, 0.7323], ["P", 0.1084, 0.7494, 0.6658], ["O", 0.6581, 0.6264, 0.974], ["P", 0.2197, 0.3182, 0.5326], ["O", 0.3322, 0.5727, 0.4943], ["P", 0.8887, 0.7032, 0.5069], ["O", 0.8088, 0.7635, 0.4801], ["Al", 0.0518, 0.2563, 0.7494], ["O", 0.0328, 0.4945, 0.4582], ["Al", 0.7245, 0.108, 0.5513], ["O", 0.0845, 0.9532, 0.8964], ["P", 0.1368, 0.1245, 0.4854], ["O", 0.4755, 0.4402, 0.462], ["O", 0.4926, 0.1907, 0.6417], ["O", 0.5916, 0.4841, 0.9065], ["O", 0.6953, 0.803, 0.6634], ["P", 0.7292, 0.9528, 0.9111], ["Al", 0.9667, 0.6908, 0.5949], ["O", 0.1471, 0.0963, 0.8221], ["O", 0.99, 0.2724, 0.703], ["O", 0.3289, 0.717, 0.7295], ["Al", 0.3571, 0.6894, 0.6761], ["P", 0.5908, 0.1551, 0.4733], ["O", 0.0388, 0.126, 0.4561], ["Al", 0.2424, 0.1938, 0.7997], ["O", 0.9996, 0.3729, 0.5814], ["N", 0.9489, 0.0774, 0.6734], ["O", 0.2603, 0.4045, 0.9556], ["O", 0.2646, 0.554, 0.6894], ["Al", 0.0994, 0.3213, 0.8556], ["O", 0.1591, 0.3258, 0.9019], ["P", 0.0224, 0.9179, 0.6105], ["P", 0.472, 0.0985, 0.5409], ["Al", 0.8975, 0.9834, 0.7784], ["O", 0.3473, 0.1865, 0.9644], ["O", 0.936, 0.3639, 0.5016], ["O", 0.1296, 0.1887, 0.9786], ["P", 0.5407, 0.3685, 0.9154], ["P", 0.6636, 0.4363, 0.5633], ["O", 0.6185, 0.6352, 0.6342], ["O", 0.0225, 0.3658, 0.78], ["O", 0.2104, 0.246, 0.568], ["O", 0.2894, 0.1454, 0.6296], ["Al", 0.4247, 0.003, 0.7837], ["N", 0.027, 0.7546, 0.9483], ["O", 0.6121, 0.5536, 0.5704], ["N", 0.8794, 0.7345, 0.5498], ["O", 0.5157, 0.3592, 0.9581], ["N", 0.408, 0.9525, 0.4478], ["O", 0.9662, 0.6186, 0.8029], ["O", 0.1514, 0.2652, 0.4999], ["O", 0.5526, 0.9433, 0.6385], ["O", 0.173, 0.5511, 0.772], ["O", 0.0449, 0.4627, 0.8498], ["O", 0.4327, 0.4252, 0.5873], ["N", 0.4797, 0.7956, 0.9481], ["Al", 0.2893, 0.4751, 0.6478], ["O", 0.6887, 0.8019, 0.5925], ["O", 0.3429, 0.338, 0.6565], ["O", 0.3028, 0.5062, 0.8733], ["Al", 0.059, 0.4967, 0.7965], ["O", 0.9943, 0.9426, 0.729], ["O", 0.9137, 0.814, 0.7798], ["Al", 0.8047, 0.8646, 0.5665], ["N", 0.4588, 0.1722, 0.4619], ["O", 0.045, 0.6666, 0.6406], ["O", 0.2704, 0.4023, 0.4537], ["N", 0.228, 0.9373, 0.9546], ["Al", 0.5521, 0.0744, 0.6179], ["O", 0.7841, 0.4498, 0.5489], ["O", 0.0884, 0.554, 0.918], ["O", 0.2112, 0.1166, 0.9096], ["O", 0.3901, 0.9131, 0.8227], ["O", 0.8752, 0.5691, 0.4983], ["Al", 0.2594, 0.0944, 0.7233], ["O", 0.9251, 0.3758, 0.9102], ["N", 0.4457, 0.7583, 0.8759], ["O", 0.822, 0.2252, 0.5628], ["O", 0.3644, 0.1594, 0.6952], ["N", 0.5938, 0.1229, 0.5196], ["O", 0.3977, 0.5836, 0.6375], ["Al", 0.1593, 0.1572, 0.6066], ["O", 0.435, 0.3417, 0.8918], ["N", 0.0958, 0.7183, 0.7099]]}, "structure_after_r2scan": {"lattice_angstrom": [[11.782, 0.0, 0.0], [0.0, 11.782, 0.0], [0.0, 0.0, 35.214]], "sites_fractional": [["Ga", 0.0042, 0.9952, 0.4165], ["In", 0.2781, 0.2423, 0.4205], ["Ga", 0.0306, 0.5286, 0.4091], ["In", 0.2877, 0.8041, 0.4246], ["Ga", 0.5096, 0.9875, 0.4126], ["In", 0.7447, 0.266, 0.4201], ["Ga", 0.5123, 0.5141, 0.4227], ["In", 0.7303, 0.7149, 0.4238], ["As", 0.1248, 0.3662, 0.3767], ["As", 0.403, 0.1311, 0.3719], ["As", 0.1313, 0.8872, 0.3736], ["As", 0.3791, 0.6353, 0.3827], ["As", 0.6086, 0.3808, 0.376], ["As", 0.878, 0.1284, 0.3795], ["As", 0.6248, 0.8581, 0.3764], ["As", 0.8833, 0.6329, 0.3751], ["Ga", 0.9997, 0.2513, 0.3357], ["In", 0.2611, 0.0118, 0.3329], ["Ga", 0.0057, 0.7577, 0.3353], ["In", 0.2531, 0.5032, 0.3366], ["Ga", 0.507, 0.2577, 0.3322], ["In", 0.7496, 0.9992, 0.3359], ["Ga", 0.4974, 0.7446, 0.3361], ["In", 0.7509, 0.5007, 0.3354], ["As", 0.1151, 0.125, 0.2928], ["As", 0.385, 0.375, 0.2928], ["As", 0.1151, 0.625, 0.2928], ["As", 0.385, 0.875, 0.2928], ["As", 0.6151, 0.125, 0.2928], ["As", 0.885, 0.375, 0.2928], ["As", 0.6151, 0.625, 0.2928], ["As", 0.885, 0.875, 0.2928], ["Ga", 0.0, 0.0, 0.2509], ["In", 0.25, 0.25, 0.2509], ["Ga", 0.0, 0.5, 0.2509], ["In", 0.25, 0.75, 0.2509], ["Ga", 0.5, 0.0, 0.2509], ["In", 0.75, 0.25, 0.2509], ["Ga", 0.5, 0.5, 0.2509], ["In", 0.75, 0.75, 0.2509], ["As", 0.1151, 0.375, 0.2091], ["As", 0.385, 0.125, 0.2091], ["As", 0.1151, 0.875, 0.2091], ["As", 0.385, 0.625, 0.2091], ["As", 0.6151, 0.375, 0.2091], ["As", 0.885, 0.125, 0.2091], ["As", 0.6151, 0.875, 0.2091], ["As", 0.885, 0.625, 0.2091], ["Ga", 0.0, 0.25, 0.1673], ["In", 0.25, 0.0, 0.1673], ["Ga", 0.0, 0.75, 0.1673], ["In", 0.25, 0.5, 0.1673], ["Ga", 0.5, 0.25, 0.1673], ["In", 0.75, 0.0, 0.1673], ["Ga", 0.5, 0.75, 0.1673], ["In", 0.75, 0.5, 0.1673], ["As", 0.1151, 0.125, 0.1255], ["As", 0.385, 0.375, 0.1255], ["As", 0.1151, 0.625, 0.1255], ["As", 0.385, 0.875, 0.1255], ["As", 0.6151, 0.125, 0.1255], ["As", 0.885, 0.375, 0.1255], ["As", 0.6151, 0.625, 0.1255], ["As", 0.885, 0.875, 0.1255], ["Ga", 0.9994, 0.9956, 0.0839], ["In", 0.258, 0.243, 0.0852], ["Ga", 0.0002, 0.5008, 0.0851], ["In", 0.2552, 0.7473, 0.0801], ["Ga", 0.501, 0.9922, 0.0834], ["In", 0.7495, 0.2509, 0.0827], ["Ga", 0.5062, 0.4943, 0.0833], ["In", 0.7526, 0.7489, 0.0828], ["As", 0.1168, 0.3701, 0.0486], ["As", 0.3866, 0.1166, 0.0423], ["As", 0.1145, 0.8786, 0.0405], ["As", 0.3961, 0.6151, 0.0367], ["As", 0.5977, 0.3567, 0.0421], ["As", 0.878, 0.1122, 0.0413], ["As", 0.6048, 0.8573, 0.04], ["As", 0.887, 0.6201, 0.0411], ["Ga", 0.0068, 0.2429, 0.0083], ["In", 0.2269, 0.0374, 0.9959], ["Ga", 0.0127, 0.7372, 0.9999], ["In", 0.2506, 0.4794, 0.003], ["Ga", 0.4602, 0.1957, 0.9807], ["In", 0.7089, 0.0139, 0.0026], ["Ga", 0.5314, 0.7118, 0.9892], ["In", 0.7274, 0.4997, 0.009], ["O", 0.4643, 0.0003, 0.5739], ["O", 0.0761, 0.75, 0.7877], ["P", 0.9886, 0.0864, 0.8197], ["O", 0.7313, 0.9652, 0.7651], ["Al", 0.3374, 0.3549, 0.8462], ["P", 0.8441, 0.333, 0.9476], ["Al", 0.8573, 0.3258, 0.5464], ["N", 0.2274, 0.0967, 0.4558], ["P", 0.5203, 0.7644, 0.9057], ["O", 0.1692, 0.8149, 0.4693], ["O", 0.6498, 0.1031, 0.6005], ["P", 0.8995, 0.4442, 0.474], ["O", 0.8144, 0.4184, 0.443], ["P", 0.352, 0.0482, 0.4698], ["O", 0.126, 0.5996, 0.9847], ["N", 0.1574, 0.174, 0.751], ["Al", 0.4719, 0.1768, 0.8046], ["P", 0.1726, 0.9649, 0.9113], ["Al", 0.2003, 0.2203, 0.9391], ["P", 0.6748, 0.1655, 0.9367], ["O", 0.0343, 0.7903, 0.5887], ["O", 0.9423, 0.1083, 0.7771], ["O", 0.6206, 0.0443, 0.4465], ["O", 0.1265, 0.0043, 0.6917], ["Al", 0.4816, 0.5274, 0.607], ["P", 0.0609, 0.4395, 0.5802], ["P", 0.9638, 0.7158, 0.8076], ["N", 0.32, 0.3347, 0.5196], ["O", 0.6491, 0.3518, 0.601], ["O", 0.2049, 0.288, 0.8311], ["N", 0.7945, 0.2088, 0.9512], ["Al", 0.7296, 0.2263, 0.6089], ["Al", 0.6852, 0.556, 0.922], ["P", 0.6596, 0.1684, 0.8634], ["N", 0.6924, 0.0689, 0.9015], ["N", 0.4431, 0.7711, 0.685], ["P", 0.057, 0.7643, 0.4571], ["Al", 0.1894, 0.4398, 0.9118], ["O", 0.1435, 0.4317, 0.613], ["O", 0.592, 0.9316, 0.7014], ["O", 0.0998, 0.0341, 0.5168], ["P", 0.0044, 0.9642, 0.6875], ["O", 0.4326, 0.3165, 0.8116], ["N", 0.9188, 0.9752, 0.8282], ["N", 0.3484, 0.0287, 0.5144], ["N", 0.0113, 0.8549, 0.6571], ["O", 0.1299, 0.4105, 0.5417], ["O", 0.0592, 0.0004, 0.6017], ["O", 0.9574, 0.7477, 0.849], ["O", 0.0112, 0.5536, 0.5719], ["O", 0.6511, 0.2383, 0.4692], ["Al", 0.0045, 0.78, 0.7442], ["Al", 0.1773, 0.5935, 0.7308], ["O", 0.7997, 0.6541, 0.6231], ["N", 0.2308, 0.6647, 0.9245], ["O", 0.8117, 0.564, 0.8964], ["N", 0.2782, 0.8958, 0.8906], ["P", 0.4261, 0.3228, 0.5518], ["O", 0.2407, 0.727, 0.8432], ["O", 0.928, 0.3528, 0.9808], ["O", 0.7973, 0.8772, 0.8873], ["O", 0.4849, 0.8612, 0.7629], ["P", 0.3328, 0.4393, 0.4803], ["P", 0.6784, 0.6986, 0.6247], ["O", 0.5164, 0.0732, 0.7702], ["Al", 0.9328, 0.4906, 0.8886], ["P", 0.5472, 0.8467, 0.6723], ["O", 0.6152, 0.6047, 0.4422], ["O", 0.7513, 0.4277, 0.9531], ["O", 0.0861, 0.6712, 0.4277], ["O", 0.9705, 0.1908, 0.8454], ["O", 0.0339, 0.2055, 0.6377], ["O", 0.2996, 0.9467, 0.7425], ["O", 0.8646, 0.9037, 0.603], ["O", 0.2024, 0.7353, 0.6548], ["O", 0.9985, 0.707, 0.4925], ["O", 0.7472, 0.9546, 0.5386], ["O", 0.3402, 0.1047, 0.8037], ["O", 0.4105, 0.1933, 0.5628], ["O", 0.583, 0.8834, 0.8949], ["P", 0.3223, 0.8245, 0.8547], ["O", 0.6141, 0.6796, 0.9027], ["O", 0.5473, 0.1274, 0.8455], ["P", 0.3385, 0.1852, 0.6553], ["Al", 0.5965, 0.9585, 0.7505], ["P", 0.1048, 0.6443, 0.9424], ["N", 0.5981, 0.1209, 0.9708], ["N", 0.6134, 0.2484, 0.9048], ["Al", 0.9378, 0.884, 0.8696], ["Al", 0.3016, 0.8059, 0.9359], ["N", 0.5462, 0.3414, 0.5346], ["O", 0.9728, 0.8545, 0.4422], ["P", 0.9334, 0.1821, 0.6651], ["O", 0.8244, 0.2303, 0.6462], ["Al", 0.2942, 0.6305, 0.8774], ["O", 0.7178, 0.9117, 0.9516], ["Al", 0.3783, 0.8133, 0.7311], ["P", 0.0761, 0.7234, 0.6654], ["O", 0.6432, 0.6117, 0.9718], ["P", 0.1893, 0.2939, 0.5324], ["O", 0.3082, 0.5523, 0.4956], ["P", 0.8692, 0.6854, 0.5063], ["O", 0.791, 0.7447, 0.4787], ["Al", 0.0123, 0.2295, 0.7491], ["O", 0.0151, 0.4717, 0.4578], ["Al", 0.697, 0.082, 0.5509], ["O", 0.0562, 0.927, 0.8956], ["P", 0.1159, 0.1051, 0.4833], ["O", 0.4504, 0.4226, 0.4614], ["O", 0.4598, 0.1622, 0.6411], ["O", 0.5673, 0.465, 0.9054], ["O", 0.6619, 0.7766, 0.6616], ["P", 0.703, 0.9324, 0.9096], ["Al", 0.937, 0.6671, 0.5946], ["O", 0.1173, 0.0675, 0.8194], ["O", 0.9539, 0.2444, 0.7026], ["O", 0.2949, 0.6903, 0.7284], ["Al", 0.3236, 0.6618, 0.6754], ["P", 0.5695, 0.1378, 0.4732], ["O", 0.0175, 0.1091, 0.4541], ["Al", 0.2105, 0.1698, 0.7989], ["O", 0.9654, 0.3509, 0.5806], ["N", 0.9154, 0.0496, 0.6722], ["O", 0.2412, 0.3842, 0.9541], ["O", 0.2306, 0.5272, 0.6884], ["Al", 0.0704, 0.2972, 0.8561], ["O", 0.1353, 0.305, 0.9012], ["P", 0.992, 0.8928, 0.6102], ["P", 0.4456, 0.0749, 0.5397], ["Al", 0.8652, 0.956, 0.7788], ["O", 0.3259, 0.159, 0.9586], ["O", 0.9116, 0.3441, 0.5013], ["O", 0.1111, 0.1726, 0.9781], ["P", 0.518, 0.3485, 0.9138], ["P", 0.63, 0.4122, 0.5611], ["O", 0.5864, 0.6093, 0.6317], ["O", 0.9852, 0.3413, 0.7785], ["O", 0.1769, 0.2188, 0.5668], ["O", 0.2569, 0.1213, 0.629], ["Al", 0.3944, 0.977, 0.782], ["N", 0.0078, 0.7346, 0.947], ["O", 0.576, 0.5284, 0.568], ["N", 0.854, 0.7132, 0.5489], ["O", 0.4917, 0.3372, 0.9563], ["N", 0.389, 0.939, 0.4438], ["O", 0.9337, 0.5921, 0.8017], ["O", 0.1246, 0.2428, 0.4983], ["O", 0.5198, 0.916, 0.637], ["O", 0.1396, 0.5218, 0.7707], ["O", 0.0168, 0.4382, 0.8488], ["O", 0.4009, 0.3977, 0.5869], ["N", 0.4564, 0.7765, 0.9464], ["Al", 0.2578, 0.4492, 0.6473], ["O", 0.6584, 0.7761, 0.5905], ["O", 0.3128, 0.3127, 0.6556], ["O", 0.2763, 0.4835, 0.8711], ["Al", 0.0261, 0.4698, 0.7959], ["O", 0.9666, 0.9164, 0.7282], ["O", 0.8833, 0.7883, 0.7795], ["Al", 0.7757, 0.8406, 0.5658], ["N", 0.4389, 0.1549, 0.4599], ["O", 0.0124, 0.6415, 0.6399], ["O", 0.2463, 0.3863, 0.453], ["N", 0.2029, 0.9161, 0.9538], ["Al", 0.521, 0.0474, 0.617], ["O", 0.7483, 0.4258, 0.5446], ["O", 0.0655, 0.5336, 0.9168], ["O", 0.1777, 0.0934, 0.9081], ["O", 0.3616, 0.8931, 0.8221], ["O", 0.8594, 0.5511, 0.4977], ["Al", 0.2265, 0.0667, 0.7224], ["O", 0.9043, 0.3552, 0.9097], ["N", 0.4206, 0.7383, 0.8744], ["O", 0.7916, 0.2016, 0.5616], ["O", 0.3302, 0.1361, 0.6951], ["N", 0.568, 0.1016, 0.5188], ["O", 0.3648, 0.5573, 0.6361], ["Al", 0.1261, 0.1326, 0.6069], ["O", 0.4136, 0.3224, 0.8894], ["N", 0.062, 0.6918, 0.7092]]}, "definitions": "The barrier for holes is the channel's valence edge less the insulator's, and that for electrons is the insulator's conduction edge less the channel's. By our own rule, the glass's valence edge passes over one filled level for every 20 anions, which in oxides usually puts it 0.2 to 0.7 eV under the highest, and with nitrogen can put it further. Its conduction edge passes over up to as many empty levels that are spread over fewer than ten atoms.", "run_times": ["r²SCAN and HSE06 on the channel's crystal in our DFT code (8 atoms): 279 s on 16 vCPUs (AMD EPYC).", "melt, quench and vibrations of the glass with PET-MAD, 6 runs (118 atoms): 2,009 to 2,146 s each on 4 vCPUs (AMD EPYC).", "r²SCAN relaxation of the glass in our DFT code, 6 runs (118 atoms): 98 to 514 s each on 16 vCPUs (AMD EPYC, Intel Xeon).", "levels of the glass in our DFT code, once with HSE06 and twice with dielectric-dependent PBE0, 6 runs (118 atoms): 332 to 387 s each on 16 vCPUs (AMD EPYC, Intel Xeon).", "melt and quench of the insulator on the channel with PET-MAD, 10 runs (268 atoms): 627 to 3,423 s each on 16 vCPUs (AMD EPYC, Intel Xeon).", "r²SCAN relaxation of the stack in our DFT code, 10 runs (268 atoms): 294 to 1,040 s each on 16 vCPUs (AMD EPYC, Intel Xeon)."]}